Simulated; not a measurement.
{"formula": "Ce2Pt2In", "space_group": "P4/mbm", "property": "a calculation that gave no result", "of": {"calculation": "a slab", "settings": {"faces": 3, "most_electrons": 2100, "hybrid_electrons": 1200, "states": true, "thickness": 12, "hybrid": false}, "face": "(1 1 0)", "cut": "3 of 3"}, "method": {"name": "a slab, for the crystal as relaxed in r²SCAN", "program": "dft"}, "notes": ["The remaining notes are on the crystal's structure and ground state.", "r²SCAN leaves the 4f electron of trivalent Ce at the Fermi level, which can make an insulator a metal. A partly filled 4f shell has several states in r²SCAN, and a calculation can end in one that is up to 0.1 eV per atom above the lowest.", "r²SCAN can give a metal moments that are too large, or that the real one lacks, and can choose the wrong order."], "caution": "The crystal's structure or ground state is in some doubt; see the notes after the results.", "structure": {"cell": {"a": 7.853, "c": 3.818}, "sites": [["Ce", "4g", 0.1729, 0.6729, 0], ["Pt", "4h", 0.3689, 0.8689, 0.5], ["In", "2b", 0, 0, 0.5]], "relaxed_in": "r²SCAN", "starting_structure": "a calculated one from the Materials Project"}, "ground_state": {"method": "r²SCAN", "program": "dft", "energy_above_hull_meV_per_atom": 2, "magnetic_order": "antiferromagnetic"}, "notes_on_the_results": {"notes": ["The slab of (1 1 0) gave no values. A run needed more time or memory than it was given.", "The remaining notes are on the crystal's structure and ground state.", "In its magnetic order, a distortion shifts atoms by up to 0.02 Å, which is averaged out in the structure that is given."]}, "run_times": {"this_calculation": ["The learned potential PET-OMat, first guess at the structure, which DFT may not use (20 atoms): 15 s on 4 vCPUs (Intel Xeon).", "The learned potential PET-OMat, screening and relaxations of candidate slabs, 3 runs (at most 96 atoms): from 68 s (1 face) to 3.9 min (8 faces) on 16 vCPUs (AMD EPYC), summing to 6.3 min.", "r²SCAN relaxation in a fixed cell (80 atoms, 9 k-points, spin-polarised, cell with vacuum, 6 steps): 21 min on 16 vCPUs (AMD EPYC).", "r²SCAN relaxation in a fixed cell (80 atoms, 9 k-points, spin-polarised, cell with vacuum, 7 steps): 33 min on 32 vCPUs (AMD EPYC).", "r²SCAN single point (80 atoms, 25 k-points, spin-polarised, cell with vacuum): 39 min on 16 vCPUs (AMD EPYC).", "r²SCAN single point, 2 runs (spin-polarised): 12 min (20 atoms, 600 k-points) and 49 min (80 atoms, 25 k-points, cell with vacuum) on 32 vCPUs (AMD EPYC).", "r²SCAN relaxation in a fixed cell, with its SCF unconverged, 6 runs (40 atoms, spin-polarised, cell with vacuum): from 57 min to 91 min (both of those: 20 k-points) on 16 vCPUs (AMD EPYC), summing to 7.3 h.", "r²SCAN relaxation in a fixed cell, with its SCF unconverged, 2 runs (80 atoms, 15 k-points, spin-polarised, cell with vacuum): 28 to 44 min each on 32 vCPUs (AMD EPYC).", "r²SCAN relaxation in a fixed cell, unfinished (40 atoms, 25 k-points, spin-polarised, cell with vacuum): 5.0 h on 32 vCPUs (AMD EPYC).", "r²SCAN relaxation in a fixed cell, unfinished (40 atoms, 20 k-points, spin-polarised, cell with vacuum): 7.5 h on 16 vCPUs (AMD EPYC).", "r²SCAN relaxation in a fixed cell, out of memory, 4 runs (spin-polarised, cell with vacuum): from 2 s (40 atoms, 20 k-points) to 9 s (80 atoms, 15 k-points) on 32 vCPUs (AMD EPYC), summing to 16 s.", "Together these used 503 vCPU-hours."]}}